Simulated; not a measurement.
{"formula": "NiGaSi", "space_group": "F-43m", "property": "optical response and colour of a metal", "method": {"name": "r²SCAN", "program": "dft", "known_error": "In our tests on 21 metals, its reflectance near 633 nm missed the measured one by 4 percentage points in the median, but by 19 to 28 in copper, TiN and AuAl₂, and in an earlier test by 38 in VN."}, "notes": ["The spectrum is that of independent particles, without local fields or spin–orbit coupling. The free electrons' damping isn't calculated, but taken as 0.1 eV. The transitions between bands are smeared by 0.1 eV, and their lifetimes, which would smooth peaks and dips, are left out.", "A reflectance is a flat surface's at normal incidence, and the colour is that of its mirror reflection in daylight. They and ε are means over polarisations. The film is free-standing and has that mean ε, and the sunlight is AM1.5G. The sphere is far smaller than the wavelength, and a value for a range is a mean over photon energy. The dip is the lowest clear local minimum from 390 to 750 nm, and its place is only rough.", "The lowest plasmon is taken as the first energy at which ε₁ rises through zero with an ε₂ under 2, or under 5 if that zero is sharp. The strongest peak of energy loss can lie far higher. Over 8 eV ε₁ often grazes zero, so the plasmon can be many eV wide, and another zero could have counted. Its energy hasn't been tested against measurement."], "caution": "The crystal's structure or ground state is in some doubt; see the notes after the results.", "values": {"unscreened_plasma_energy_of_free_electrons_eV": 7.72, "lowest_plasmon_eV": 17.38, "interband_onset_eV": null, "reflectance_percent": {"450 nm": 54, "550 nm": 32, "633 nm": 32, "650 nm": 35}, "permittivity_at_633_nm": {"ε1": 0.8, "ε2": 6.1}, "dip_in_reflectance": {"wavelength_nm": 600, "reflectance_percent": 29}, "interband_ε2": {"0.5 eV": 28, "0.75 eV": 7.0, "1 eV": 2.8, "1.25 eV": 3.1, "1.5 eV": 3.9, "2 eV": 5.5, "3 eV": 27, "5 eV": 11}, "colour_CIELAB": {"L*": 65, "a*": 6, "b*": -22, "C*": 23}, "sunlight_absorbed_by_an_opaque_piece_percent": 35, "daylight_through_a_10_nm_film_percent": 45, "absorption_of_a_small_sphere_in_water_um2_per_um3": {"400 to 700 nm": 13, "700 to 1350 nm": 8.0}, "mean_interband_ε2_from_800_to_2500_nm": 6.7}, "structure": {"cell": {"a": 5.497}, "sites": [["Ni", "4a", 0, 0, 0], ["Ga", "4c", 0.25, 0.25, 0.25], ["Si", "4d", 0.75, 0.75, 0.75]], "relaxed_in": "r²SCAN", "starting_structure": "a calculated one from the Alexandria database"}, "ground_state": {"method": "r²SCAN", "program": "dft", "energy_above_hull_meV_per_atom": 23, "magnetic_order": "none"}, "notes_on_the_results": {"notes": ["The mean ε₁ first rises through zero at 1.92 eV, but with an ε₂ of 6.0 that is too damped to count as a plasmon. The lowest zero that is sharp, or has little loss, is the plasmon at 17.38 eV.", "Up to 8 eV, the mean ε₂ of the transitions between bands has local peaks of 30 at 2.9 eV and 11 at 5.2 eV. It is already over 1 at 0.3 eV, the lowest energy that is looked at, so no onset is given. A clear window, in which it stays under 1 just above the plasmon, is looked for only where the plasmon lies under 5 eV.", "Between 0.5 and 5 eV, a small sphere of it in water absorbs with its most prominent peak at 1.79 eV, where its cross-section for each volume is 33 μm² per μm³ and ε is −3.3 + 5.8i. By 5 eV that cross-section has risen further, to 44. The sphere's plasmon needs ε₁ near −3.5 and a small ε₂.", "The remaining notes are on the crystal's structure and ground state.", "Another structure of this formula, one built by analogy with a form of PtGaSi, in space group P4/nmm, lies 23 meV per atom below the crystal."]}, "run_times": {"this_property": ["r²SCAN single point with independent-particle optics (3 atoms, 11×11×11 k-mesh, 37 bands, k·p interpolation between the k-points): 18 s on 4 vCPUs (AMD EPYC)."]}}